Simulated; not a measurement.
{"property": "capture of carriers at a defect's level", "host": "4H-SiC", "formula": "SiC", "space_group": "P6_3mc", "defect": "As on a site of Si next to P on a site of C", "symbol": "As_Si–P_C", "level": "(+2/+1)", "lies_on": "the hexagonal site of C and the quasi-cubic site of Si", "series": ["Capture at the levels of As_Si–P_C in 4H-SiC", "Capture at the (+2/+1) level of As_Si in 4H-SiC, alone and with a neighbouring defect", "Capture at the (+2/+1) level of P_C in 4H-SiC, alone and with a neighbouring defect"], "method": "Every value is calculated by DFT, and not measured, in our plane-wave PAW DFT code. Each is under its method's name: the screened hybrid HSE06; DD-r²SCAN, which is r²SCAN with a share of 1/ε∞ = 0.151 of unscreened exact exchange; the middle-range hybrid HISS; or plain r²SCAN, whose gap is too narrow. The cell has 160 sites, on r²SCAN's lattice, with a shifted 2×2×2 k-mesh and smooth cutoffs centred on 390 eV (HSE06, DD-r²SCAN, HISS and r²SCAN). Each charge's start came from a search of many sites, shapes and spins in r²SCAN and HSE06, on an earlier build. HSE06 relaxed those starts. To find two states that a downhill path joins, one charge's structure is then given the other charge and relaxed. Each method relaxed both states at those spins, and followed each along the line through the minima, with closed shells kept unpolarised. Lower electronic states were searched for at both minima's structures, and not at the other points. The points take a looser SCF tolerance than the default, which moved a test's energy by under 0.2 meV. Where the carrier leaves its orbital on the defect, the difference of the two curves is extended as a straight line. Levels have Kumagai and Oba's correction (Phys. Rev. B 89, 195205), and count from that method's own band edges. The ions beyond the cell are added, as a second vibration that a point charge displaces, to the relaxation energies, Huang–Rhys factors, light, barriers and cross-sections. Cross-sections follow Alkauskas, Yan and Van de Walle (Phys. Rev. B 90, 075202), on each method's anharmonic curves. All take HSE06's electron–phonon coupling with the bands within 26 meV of the edge, uncorrected for the cell's charge, and a point charge's Sommerfeld factor at HSE06's harmonic mean mass. That analysis is by our own code. There is no spin–orbit coupling, dispersion term, vibrational entropy or narrowing of the gap by vibrations.", "lab_check": {"result": "This kind missed most of the marks that were set before it was compared with measurements. Only its levels passed. The figures are HSE06's, mostly for Si, Ge and GaN, and no gate oxide or silicon nitride was checked.", "levels": "Passed in HSE06 and DD-r²SCAN, and missed in the other two. 55 of 57 were found, and missed by 0.13 eV on average (10% of the gap), and by up to 0.67. DD-r²SCAN's missed by 0.13, HISS's by 0.18 and r²SCAN's by 0.28. Differences within a host missed by 0.14 eV, which is 90% of their mean size, though those over 0.2 eV had the right sign in 93% of pairs. The only three in oxides (Ga₂O₃ and ZnO) were all about 0.4 eV too shallow (34 to 71% of their depth). HSE06's gaps of GaN and AlN are 8% too narrow, and the other hybrids' 5 to 16% too wide. Oxides' gaps may be further off.", "relaxation_energies": "Missed. 20 were too large by 0.17 eV on average (53% of the measured mean), as an offset and not a factor, and the other hybrids' were larger still. In GaN about 0.07 eV of that comes from how the measured ones are defined. Changes within a host were good to 28%, and those over 0.1 eV had the right sign in 96% of pairs. Ten phonon energies were 37% too low, largely as they leave out the ions beyond the cell.", "light": "Missed. All 16 energies were too low, by 0.45 eV on average (17%; DD-r²SCAN's missed by 12% and HISS's by 11%) and by up to 1.3 in ZnO, though changes over 0.2 eV within a host all had the right sign. Ten widths in GaN were within 11% on average, but their order was unreliable.", "cross_sections": "Missed badly. 30 of 44 got a value. The 16 that release under three times their relaxation energy were off by a median factor of 10, and by up to 10⁵. The other 14 were off by a median factor of about 6,000, and by up to 10¹⁰ or more, nearly all too low, as were all 7 at attractive centres.", "barriers": "Missed. The cross-sections' own had a value for only 11, which missed by 0.02 eV on average, or as much as their size. Of the 16 classical barriers on the curves, 8 were under 0.1 eV, and the rest were 0.12 to 2.3 eV. So a high barrier or a small cross-section here doesn't show that the real capture is slow."}, "known_error": "A random sample, of 69 levels of 25 defects, was repeated in HSE06 in a cell about twice as large, at one k-point. In gaps over 2 eV the levels moved by 0.3% of the gap on average, the relaxation energies by 1.5% of their mean and the barriers by 5% of theirs. In narrower gaps those were 1.3%, 7% and 27%, the last mostly in a few cases. Cross-sections typically moved under twofold, but at worst by over 10⁵ (in Ge). By the later, fuller set of those repeats, about one in nine distances between the minima, and one in seven Huang–Rhys factors, moved by 10% or more. Searching 26 crossings in all coordinates changed their barriers by about 20% of their mean, and lowered 5 by over 0.1 eV. In a small cell, VASP's HSE06 repeated 172 sums of the two relaxation energies to 0.3% of their mean in the wider gaps, and to 0.5% in the narrower. In one more it ended in another electronic state, and was 55% higher. A barrier that rests on an extended curve is rough. Searching 61 defects again, with three times the random moves, found a lower state at 7 of their 183 stable charges (4%).", "definitions": "Q is the mass-weighted distance along the straight line from the higher charge's minimum (x = 0) to the lower's (x = 1). A charge's relaxation energy is its energy at the other's structure above its own minimum. Its phonon energy is from the cell's curvature along Q about that minimum, and its Huang–Rhys factor counts the phonons in its relaxation. A barrier on the curves is the least classical energy at which the two states meet, with the carrier at its band's edge. Tunnelling or a crossing off the line can make a real activation energy far lower, and a repulsive centre's field adds to it. Marcus's is (released − λ)²/4λ, for the mean relaxation energy λ, where the two are within twofold. A capture is inverted if it releases more than the final charge's relaxation energy. Light's energies are vertical ones, between the level and that band's edge. They're given where they lie in the gap and both charges keep the carrier on the defect, and don't show that it glows. A width is at half height, for a Gaussian. It takes one vibration along the line for all those in the cell, and so is narrower than they would give wherever soft and stiff ones both take part. A cross-section is for direct capture by many phonons alone, into one final structure, and is the coefficient over √(3kT/m), with the density-of-states mass. It leaves out capture through excited or hydrogen-like states, other vibrations, Auger capture and light, so a real one can be far larger. The carrier is taken to be in its band, though many oxides trap holes by themselves. A host's atom between the sites, with an empty site beside it, has sometimes just swung aside by about 1 Å, with its bonds whole. A small v is a vacancy.", "notes_with_values_in_HSE06_unless_they_name_another_method": ["Some of these results are doubtful; see the notes after them."], "band_gap_eV": {"HSE06": 3.14, "DD-r²SCAN": 3.5, "HISS": 3.68, "r²SCAN": 2.61}, "level_above_valence_band_eV": {"HSE06": 2.53, "DD-r²SCAN": 2.64, "HISS": 2.95, "r²SCAN": 2.06}, "distance_between_the_minima_u½Å": {"HSE06": 2.24, "DD-r²SCAN": 2.27, "HISS": 2.27, "r²SCAN": 2.18}, "longest_move_of_an_atom_Å": {"HSE06": 0.23, "DD-r²SCAN": 0.23, "HISS": 0.24, "r²SCAN": 0.22}, "part_of_each_relaxation_energy_from_ions_beyond_the_cell_eV": 0.09, "states": [{"charge": 2, "net_spin_μB": 0, "structure_in_HSE06": "One P lies on a 4-fold site of C, with 3 Si at 2.15 to 2.17 Å and 1 As at 2.17 Å. One As lies on a 4-fold site of Si, with 3 C at 1.89 to 1.90 Å and 1 P at 2.17 Å. Those two atoms are 2.17 Å apart.", "relaxation_energy_eV": {"HSE06": 0.73, "DD-r²SCAN": 0.8, "HISS": 0.83, "r²SCAN": 0.71}, "phonon_energy_meV": {"HSE06": 34, "DD-r²SCAN": 35, "HISS": 36, "r²SCAN": 34}, "Huang_Rhys_factor": {"HSE06": 20.0, "DD-r²SCAN": 21.0, "HISS": 21.0, "r²SCAN": 19.0}}, {"charge": 1, "net_spin_μB": 1, "structure_in_HSE06": "One P lies on a 4-fold site of C, with 3 Si at 2.15 to 2.16 Å and 1 As at 2.28 Å. One As lies 0.45 Å from a 4-fold site of Si, with 3 C at 1.91 to 1.92 Å and 1 P at 2.28 Å. Those two atoms are 2.28 Å apart.", "relaxation_is_a_rough_one_from_an_extended_curve_in": "HSE06, DD-r²SCAN, HISS and r²SCAN", "relaxation_energy_eV": {"HSE06": 0.51, "DD-r²SCAN": 0.51, "HISS": 0.5, "r²SCAN": 0.49}, "phonon_energy_meV": {"HSE06": 29, "DD-r²SCAN": 31, "HISS": 31, "r²SCAN": 28}, "Huang_Rhys_factor": {"HSE06": 16.0, "DD-r²SCAN": 14.0, "HISS": 14.0, "r²SCAN": 15.0}}], "electron_capture": {"reaction": "As_Si–P_C(+2) + e⁻ → As_Si–P_C(+1)", "centre": "attractive", "energy_released_eV": {"HSE06": 0.61, "DD-r²SCAN": 0.86, "HISS": 0.74, "r²SCAN": 0.55}, "barrier_rests_on_an_extended_curve_in": "HSE06, DD-r²SCAN, HISS and r²SCAN", "barrier_on_the_curves_eV": {"HSE06": 0.01, "DD-r²SCAN": 0.09, "HISS": 0.05, "r²SCAN": 0.0}, "Marcus's_barrier_eV": {"HSE06": 0.0, "DD-r²SCAN": 0.02, "HISS": 0.0, "r²SCAN": 0.0}, "absorbed_light_that_frees_the_carrier_eV": {"HSE06": 1.34, "DD-r²SCAN": 1.66, "HISS": 1.57, "r²SCAN": 1.26}, "doubts_on_the_cross_section": "A value over 1.2e-13 cm² passes what s-wave scattering allows at 300 K, so it only shows that the capture is very fast.", "direct_multiphonon_cross_section_at_300_K_cm²": {"HSE06": 9.7e-13, "DD-r²SCAN": 2e-13, "HISS": 4.7e-13, "r²SCAN": 1e-12}, "its_range_among_the_hybrids_in_decades": 0.7, "in_HSE06": {"coupling_eV_per_u½Å": 0.078, "coupling_taken_at": "As_Si–P_C(+1)", "Sommerfeld_factor_at_300_K": 19.0, "coefficient_at_300_K_cm³_per_s": 1.9e-05, "cross_section_cm²": {"150 K": 2e-12, "450 K": 6.1e-13}, "its_activation_energy_near_300_K_eV": -0.03}}, "hole_capture": {"reaction": "As_Si–P_C(+1) + h⁺ → As_Si–P_C(+2)", "centre": "repulsive", "energy_released_eV": {"HSE06": 2.53, "DD-r²SCAN": 2.64, "HISS": 2.95, "r²SCAN": 2.06}, "Marcus's_barrier_eV": {"HSE06": 1.46, "DD-r²SCAN": 1.51, "HISS": 1.96, "r²SCAN": 0.89}, "emitted_light_eV": {"HSE06": 1.8, "DD-r²SCAN": 1.85, "HISS": 2.11, "r²SCAN": 1.35}, "its_width_at_0_K_eV": {"HSE06": 0.43, "DD-r²SCAN": 0.44, "HISS": 0.45, "r²SCAN": 0.42}, "doubts_on_the_cross_section": "In HSE06 the capture releases over three times its relaxation energy, where one vibration gives far too little, and other routes usually take over.", "direct_multiphonon_cross_section_at_300_K_cm²": {"HSE06": "under 1e-24", "DD-r²SCAN": "under 1e-24", "HISS": "under 1e-24", "r²SCAN": 1.7e-23}, "in_HSE06": {"coupling_eV_per_u½Å": 0.039, "coupling_taken_at": "As_Si–P_C(+1)", "Sommerfeld_factor_at_300_K": 0.0028}}, "agreement_between_methods": {"the_level_lies": {"in the gap's upper half": "HSE06, DD-r²SCAN, HISS and r²SCAN"}, "the_lower_barrier_on_the_curves_is": {"the electron's": "HSE06, DD-r²SCAN, HISS and r²SCAN"}, "the_electron's_capture_is": {"inverted": "HSE06, DD-r²SCAN, HISS and r²SCAN"}, "the_hole's_capture_is": {"inverted": "HSE06, DD-r²SCAN, HISS and r²SCAN"}, "range_of_λ_among_the_hybrids_as_percent_of_its_mean": 6}, "atoms_in_HSE06": {"orbital_that_takes_the_carrier": "By Löwdin's projections at x = 0.5 and one k-point, which can make like atoms differ, it has 19% on As1 (mostly p) and 11% on P1 (mostly p), and 11% on the half of the atoms that is furthest from the defect.", "bonds_and_near_distances_that_change_most_Å_from_+2_to_+1": ["P1–As1 2.174 → 2.279", "C3–Si6 1.912 → 1.881", "C3–Si5 1.912 → 1.880", "Si8–C1 1.922 → 1.893", "Si7–C2 1.923 → 1.894", "Si4–C1 1.911 → 1.882"], "columns": "atom | place at x = 0, in Å from the defect's middle | move to x = 1, in Å | moments at x = 0 and 1, in μB | Bader charges likewise", "nearest_atoms": ["P1 | 0.00 -1.02 -0.36 | 0.00 0.12 0.04 | 0.00 0.05 | -1.53 -1.71", "As1 | 0.00 1.02 0.36 | 0.00 0.22 0.08 | 0.00 0.23 | 1.23 1.07", "C1 | -1.59 1.76 -0.35 | -0.05 0.00 -0.04 | 0.00 0.06 | -2.33 -2.38", "C2 | 1.59 1.77 -0.35 | 0.05 0.00 -0.04 | 0.00 0.06 | -2.32 -2.37", "C3 | 0.00 0.85 2.26 | 0.00 -0.04 0.06 | 0.00 0.06 | -2.33 -2.39", "Si1 | 1.78 -1.97 0.39 | -0.03 0.02 -0.01 | 0.00 0.01 | 2.82 2.81", "Si2 | -1.78 -1.98 0.39 | 0.03 0.02 -0.02 | 0.00 0.01 | 2.82 2.81", "Si3 | 0.00 -0.95 -2.53 | 0.00 0.00 0.04 | 0.00 0.01 | 2.81 2.80", "Si4 | -3.12 0.82 0.29 | 0.00 -0.01 -0.01 | 0.00 0.01 | 2.87 2.88", "Si5 | -1.57 -0.07 2.83 | 0.01 -0.02 0.00 | 0.00 0.02 | 2.86 2.87", "Si6 | 1.57 -0.07 2.84 | -0.01 -0.02 0.00 | 0.00 0.02 | 2.86 2.87"]}, "curves_in_HSE06": {"columns": "x | Q in u½Å | the cell's energy in eV above its own minimum, of As_Si–P_C(+2) | of As_Si–P_C(+1). Brackets mark a point that the curve leaves out, as one charge's electrons are changing their state there or before it, and a dash one that wasn't obtained.", "points": ["-1.88 | -4.22 | 2.603 | (2.805)", "-1.39 | -3.12 | 1.405 | (1.632)", "-0.92 | -2.07 | 0.607 | (0.849)", "-0.46 | -1.02 | 0.146 | (0.391)", "0.00 | 0.00 | 0.000 | (0.219)", "0.25 | 0.56 | 0.042 | (0.180)", "0.50 | 1.12 | 0.166 | 0.098", "0.75 | 1.68 | 0.369 | 0.028", "1.00 | 2.24 | 0.645 | 0.000", "1.57 | 3.53 | 1.529 | 0.184", "2.02 | 4.53 | 2.427 | 0.613", "2.53 | 5.65 | 3.612 | 1.398", "3.07 | 6.86 | 5.094 | 2.595"]}, "host_crystal": {"primitive_cell_Å": ["3.0779 0.0000 0.0000", "-1.5390 2.6655 0.0000", "0.0000 0.0000 10.0772"], "supercell_matrix": [[0, 4, 0], [2, -1, -1], [-5, -2, 0]], "nearest_image_Å": 12.3, "means_over_directions_in_r²SCAN": {"optical_permittivity": 6.64, "static_permittivity": 10.0, "mean_longitudinal_optical_phonon_meV": 121}, "masses_of_one_band_and_valley_in_HSE06": {"electron": {"density_of_states": 0.35, "harmonic_mean": 0.34}, "hole": {"density_of_states": 1.6, "harmonic_mean": 0.68}}}, "notes_on_the_results": {"notes_with_values_in_HSE06_unless_they_name_another_method": ["This As_Si–P_C(+2) lies 0.06 eV above the lowest that was found at that charge, which lies on the hexagonal site of Si and the quasi-cubic site of C. The level between the two charges' lowest states, which needs a change of site, is at 2.58 eV from the valence band's edge.", "The search for starts, in HSE06 or r²SCAN, met a state a little under its own lowest As_Si–P_C(+2), at this charge or another, in which the host had rearranged further or another defect had formed. That state wasn't taken as a start.", "As_Si–P_C(+1) is never the lowest charge (a negative U), by at least 0.06 eV: +2 and 0 are equal at 2.53 eV from the valence band's edge, though their lowest states and its own aren't all on one kind of site.", "The search for starts, in HSE06 or r²SCAN, met a state well under its own lowest As_Si–P_C(+1), at this charge or another, in which the host had rearranged further or another defect had formed. That state wasn't taken as a start.", "In the search for starts this pair at +2 lay above its separated parts at every Fermi level, so there it isn't bound, and would last only while they can't move."]}, "run_times": ["HSE06 relaxation and search for lower electronic states in our DFT code, 3 runs (160 atoms): 24 to 29 s each on one H100.", "HSE06 in our DFT code: both charges' relaxations, the points of both curves, and the searches for lower electronic states (160 atoms): 249 s on one H100.", "HSE06 relaxation of the perfect supercell, and band edges in the primitive cell, in our DFT code (160 atoms): 12 s on one H200.", "HSE06 electron–phonon couplings with the band edges in our DFT code (160 atoms): 71 s on one H100.", "DD-r²SCAN in our DFT code: both charges' relaxations, the points of both curves, and the searches for lower electronic states (160 atoms): 237 s on one H100.", "DD-r²SCAN relaxation of the perfect supercell, and band edges in the primitive cell, in our DFT code (160 atoms): 15 s on one H100.", "HISS in our DFT code: both charges' relaxations, the points of both curves, and the searches for lower electronic states (160 atoms): 239 s on one H100.", "HISS relaxation of the perfect supercell, and band edges in the primitive cell, in our DFT code (160 atoms): 33 s on one H200.", "r²SCAN in our DFT code: both charges' relaxations, the points of both curves, and the searches for lower electronic states (160 atoms): 935 s on 32 vCPUs (Intel Xeon 6975P-C).", "r²SCAN relaxation of the perfect supercell, and band edges in the primitive cell, in our DFT code (160 atoms): 17 s on 32 vCPUs (AMD EPYC)."]}